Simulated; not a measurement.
{"formula": "Ca2Ir2GeSi", "space_group": "P4mm", "property": "orbital make-up of the electronic states", "method": {"name": "r²SCAN, with Löwdin's projections of the states", "program": "our DFT code", "known_error": "In our tests on 61 crystals, our DFT code and VASP agreed within 0.05 eV on a centre and 1 point on a share nine times in ten, but another choice of orbitals often changes a share by 10 to 60% of itself, and typically moves a centre by 0.1 eV, or by 0.3 for an early metal's d and 0.7 for a metal's p."}, "notes": ["Our DFT code projects the states on free atoms' orbitals, made orthogonal by Löwdin's method, and our own script averages over energy, so counts and shares are approximate.", "A shell's centre is the mean energy of the middle 80% of its filled states, over all its element's atoms, and its marks are the means around their 10% and 90% points. Its count includes its share of the bonds, so a formally empty shell has one too.", "Energies are from the Fermi level, and states are counted down to −12 eV, or −17 for Ge 4s, Ge 4p and Si 3p. A shell may have gaps between its marks, so its centre is a mean and needn't be a level. Weight in a distant band can pull a mark far out, and the centre too.", "Densities of states are of both spins, and are converged to about 5%, except beside narrow peaks and in dips. Those at the Fermi level are averaged over about 0.1 eV, so beside a steep edge they take in its tail.", "The rest of the states lies in shells that aren't named, such as most elements' outer s, or in no orbital, as between the atoms. Most metals' empty p shells aren't projected on, so their neighbours' counts and shares take in part of that weight.", "The empty d shell of Ca is projected on for the shares, and not for the counts.", "The d shell of Ca is wide enough to take in part of the neighbours' states, so its weight at the Fermi level can be too high.", "These states are calculated without spin–orbit coupling, which would split Ir 5d."], "values": {"filled_shells": {"Ir 5d": {"electrons_per_atom": 8.2, "centre_eV": -3.41, "lower_mark_eV": -5.9, "upper_mark_eV": -1.5}, "Ge 4s": {"electrons_per_atom": 1.6, "centre_eV": -9.37, "lower_mark_eV": -10.8, "upper_mark_eV": -3.8}, "Ge 4p": {"electrons_per_atom": 3.4, "centre_eV": -3.58, "lower_mark_eV": -5.8, "upper_mark_eV": -0.9}, "Si 3p": {"electrons_per_atom": 3.2, "centre_eV": -3.72, "lower_mark_eV": -6.0, "upper_mark_eV": -0.9}}, "states_at_the_fermi_level_per_eV_per_atom": 0.49, "mean_states_per_eV_per_atom_in_ranges_from_the_fermi_level": {"−1.5 to 0 eV": 0.35, "−0.3 to 0 eV": 0.48, "0 to 0.3 eV": 0.49, "0 to 1.5 eV": 0.56}, "shares_at_the_fermi_level_percent": {"Ca 3d": 36, "Ir 5d": 21, "Ge 4p": 12, "Si 3p": 11, "Ge 4s": 2, "the rest": 18}, "states_at_the_fermi_level_per_eV_per_atom_of_its_element": {"Ca 3d": 0.54, "Ir 5d": 0.31, "Ge 4s": 0.051, "Ge 4p": 0.35, "Si 3p": 0.32}}, "structure": {"cell": {"a": 4.145, "c": 6.976}, "sites": [["Ca", "1a", 0, 0, 0], ["Ca", "1b", 0.5, 0.5, 0.3466], ["Ir", "2c", 0.5, 0, 0.6781], ["Ge", "1a", 0, 0, 0.4716], ["Si", "1b", 0.5, 0.5, 0.8555]], "relaxed_in": "r²SCAN", "starting_structure": "a calculated one from the Open Quantum Materials Database"}, "ground_state": {"method": "r²SCAN", "program": "our DFT code", "energy_above_hull_meV_per_atom": 68, "magnetic_order": "none"}, "notes_on_the_results": {"notes": ["Within 1.5 eV of the Fermi level the density of states, per eV and atom and averaged over about 0.1 eV, is highest (1.03) at +1.15 eV. Within 1.5 eV of the Fermi level it is lowest (0.22) at −0.90 eV."]}, "run_times": {"this_property": ["Our DFT code, r²SCAN single point with density of states, 2 runs (6 atoms, 405 k-points, 2,560-point k-mesh for the density of states): 47 to 49 s each on 4 vCPUs (AMD EPYC).", "Of these, the runs added for the analysis of the shells (methods run: r²SCAN) used 3.3 vCPU-minutes.", "Of these, the runs added for the analysis of the Fermi level (methods run: r²SCAN) used 3.1 vCPU-minutes.", "A calculation may also rest on runs that weren't added for it."]}}